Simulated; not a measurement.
{"material": "amorphous SiO₂/largely crystalline HfO₂ with an oxide layer of Mo, at 3.6×10¹⁴ cations/cm²", "family": "thinner and thicker dipole layers between amorphous silica and largely crystalline hafnia", "design": {"dopant": "Mo", "codopant": null, "share": 50, "cations": 4}, "added_cations_1e14_per_cm2": {"Mo": 3.63}, "method": "Learned potentials made this structure. NEP89 quenched the two films, and PET-MAD relaxed them, and then, with every mass set to 25 u, melted the middle of the stack at 5000 K, held it at 3200 K for 4.5 ps, cooled it to 1400 K in 9 ps and then to 100 K, and relaxed it. r²SCAN at 500 eV (PAW, Γ point, dipole correction) then relaxed it for up to 12 steps, towards 0.12 eV/Å. Atoms tagged 0 stayed where the potentials put them, and those tagged 2 moved as one body. The undoped stacks' and crystalline oxides' values were calculated beforehand in the DFT code, with the same PAW files. A threshold shift is the vacuum step of a blank, which is the same stack with a layer of HfO₂, less this stack's. The blank's layer has as many cations as this one. What HSE06 adds to the blank is taken from a blank with eight. No cell was tested for whether bonds still join the silica to the hafnia.", "check_against_measurements": "At this dose the method failed its check. With La, Al and Y, mean shifts from the blank were 0.165 V off, where predicting no shift gives 0.166, though the three came out in the measured order. From the stack with no layer, which wasn't the check's zero, they were 0.05 V off. The measured values were interpolated or scaled from other doses, and the other elements and quantities are unchecked at this one. No measured shift was compared for Mo.", "limits": "There is no silicon channel, gate metal or fixed charge, and the layer was put at the interface by hand. The potentials have no explicit long-range electrostatics. PET-MAD's energies favour large dipoles more than r²SCAN's do, so it probably exaggerates differences between layers. The slab's free faces can set its gap. The melt's height is fixed by an assumed volume for each oxide, which the added thickness mostly repeats.", "note": "This is one small glass. Its step scatters from glass to glass by 0.6 to 1.2 V, depending on the layer, so only the mean of many is a prediction. A state's shares are as the DFT code divides it among the atoms, and another division would give other shares.", "zero_of_the_shifts": "The blank only adds HfO₂ to HfO₂, which should shift nothing, yet its vacuum step lies 0.21 ± 0.05 V from that of the stack with no layer, for an unknown cause. So the zero of these shifts is unsure by about that much, and those from the blank were mostly more negative than the measured ones. This layer's mean shift is negative from the blank and positive from the stack with no layer, so the calculation doesn't show which way it moves a threshold.", "r2SCAN": {"vacuum_step_hafnia_less_silica_eV": -1.427, "slab_gap_eV": 2.363, "highest_filled_state_shares": {"O": 0.95, "Si": 0.0, "Hf": 0.04, "Mo": 0.0}, "lowest_empty_state_shares": {"O": 0.37, "Si": 0.0, "Hf": 0.05, "Mo": 0.58}, "threshold_shift_V": -0.425, "largest_force_left_eV_per_angstrom": 0.074, "dopants": {"Mo": {"effective_coordination_number": 4.34, "oxygen_bond_angstrom": 1.828, "share_of_its_oxygens_on_Si": 0.17, "share_of_its_oxygens_on_Hf": 0.56}}, "Si_O_Si_bridges": 45, "oxygens_on_one_Si": 6, "O_O_bonds": 0}, "structure_from_the_learned_potentials": {"cell_angstrom": [10.5, 10.5, 29.0], "elements": "O O O O Si O Si O O O O O Si O O Si Si Si O Si Si O O O Si O Si O O Si O O O Si O O O O O Si Si O O Si O O O O O Si Si O O O O O O Si Si O Si O O O Si Si O O Si O O Si O O Hf Hf O O O O O O O O O Hf Hf O Hf O Hf Hf Hf Hf O O Hf O Hf O O O O O O O O Hf Hf O Hf Hf Hf O O O Hf O O O O O O Hf O Hf O O O O O O Hf Hf O O O Hf O O O O Hf Hf O O Mo Mo O O O O Mo O O O O O Mo O", "tags": "1011000011011110101110010000111011011111000100010111010000001110010100101121121211222112121112222122121112122222112222212112111112122121111222121111111111111111", "positions_angstrom": [[3.946, 8.126, 10.665], [8.443, 6.073, 7.933], [6.792, 4.2, 12.738], [5.632, 10.438, 12.306], [9.724, 2.888, 8.414], [2.887, 0.908, 8.119], [4.263, 3.494, 7.087], [10.034, 6.24, 5.923], [0.605, 9.313, 10.322], [1.672, 2.791, 16.314], [4.219, 4.968, 6.42], [9.825, 6.568, 10.262], [3.497, 1.809, 9.364], [5.072, 6.066, 10.71], [0.888, 6.573, 12.469], [7.697, 0.242, 5.944], [2.838, 2.844, 12.08], [8.454, 5.959, 6.3], [6.98, 1.708, 10.915], [2.269, 5.849, 12.063], [4.757, 7.249, 11.861], [3.634, 6.554, 8.282], [2.22, 6.694, 6.117], [9.246, 1.853, 9.528], [1.938, 1.7, 7.032], [7.77, 4.581, 5.71], [6.352, 8.117, 6.204], [4.83, 7.526, 6.06], [7.821, 4.895, 10.325], [5.964, 0.441, 10.809], [9.103, 0.314, 11.516], [3.028, 2.708, 6.331], [8.904, 8.799, 9.055], [8.976, 5.536, 9.358], [8.655, 2.882, 7.227], [8.969, 3.039, 11.873], [5.956, 7.923, 12.679], [3.55, 6.587, 12.784], [2.536, 2.266, 10.6], [8.589, 1.734, 10.978], [7.491, 9.409, 8.587], [9.236, 10.458, 5.501], [0.541, 7.594, 8.018], [10.214, 9.625, 11.67], [6.641, 9.567, 5.472], [3.904, 3.24, 8.679], [10.012, 4.357, 9.049], [6.687, 9.795, 9.926], [6.643, 8.289, 7.787], [3.767, 6.674, 9.858], [8.123, 4.442, 11.868], [5.154, 9.329, 14.718], [7.672, 0.173, 7.578], [9.399, 8.271, 12.096], [0.144, 10.117, 7.785], [0.609, 8.67, 5.617], [5.844, 3.1, 6.916], [0.024, 8.908, 8.866], [0.727, 7.261, 6.418], [7.322, 1.73, 5.392], [9.898, 6.758, 11.879], [2.152, 4.27, 12.42], [2.436, 5.95, 10.444], [1.306, 0.767, 5.86], [0.179, 10.134, 6.155], [6.174, 9.394, 13.461], [0.671, 2.4, 7.833], [8.949, 5.643, 12.563], [3.73, 6.478, 6.684], [7.495, 7.1, 5.658], [4.678, 0.946, 10.0], [7.357, 3.101, 6.298], [10.059, 4.022, 14.878], [0.71, 10.428, 18.216], [7.388, 7.024, 23.18], [1.096, 3.342, 19.526], [8.377, 3.558, 16.864], [8.536, 1.774, 23.608], [8.952, 9.392, 17.486], [8.862, 3.526, 21.795], [6.495, 2.316, 14.852], [10.0, 8.811, 20.054], [3.286, 5.27, 23.605], [0.889, 3.521, 21.602], [0.85, 8.774, 23.56], [2.289, 10.423, 19.479], [9.277, 10.468, 19.299], [8.538, 8.772, 23.608], [5.846, 3.616, 19.441], [6.137, 3.526, 21.595], [4.245, 9.255, 16.485], [7.125, 1.907, 16.843], [1.184, 6.664, 19.569], [7.389, 3.524, 23.181], [3.292, 8.778, 23.604], [6.096, 8.776, 23.549], [4.728, 8.776, 22.075], [0.079, 6.805, 17.846], [9.98, 8.775, 22.086], [3.291, 1.775, 23.604], [5.696, 3.006, 17.585], [3.608, 3.524, 21.787], [7.689, 6.817, 18.155], [10.438, 8.941, 15.451], [2.607, 8.211, 16.498], [3.612, 7.025, 21.795], [0.045, 3.714, 17.802], [4.728, 1.776, 22.074], [7.392, 0.023, 23.181], [0.847, 1.776, 23.563], [9.979, 1.775, 22.087], [2.141, 3.523, 23.185], [5.807, 0.012, 19.289], [4.824, 8.752, 20.035], [8.861, 7.027, 21.79], [6.091, 5.275, 23.552], [2.141, 7.024, 23.185], [6.138, 7.023, 21.593], [0.89, 7.027, 21.601], [5.062, 5.432, 19.847], [3.611, 0.027, 21.788], [2.202, 5.019, 19.425], [2.357, 1.892, 19.535], [2.146, 0.024, 23.186], [7.675, 7.832, 15.668], [6.038, 7.229, 19.484], [6.342, 10.223, 17.045], [10.079, 1.744, 19.982], [5.095, 1.775, 20.024], [0.844, 5.279, 23.553], [2.062, 8.384, 19.137], [8.534, 5.277, 23.604], [4.725, 5.274, 22.077], [0.806, 8.588, 17.16], [6.095, 1.777, 23.548], [3.932, 10.391, 18.26], [10.11, 5.233, 19.944], [8.996, 5.13, 18.22], [7.263, 9.041, 19.397], [8.864, 0.024, 21.795], [0.89, 0.023, 21.605], [6.139, 0.024, 21.595], [9.592, 10.321, 14.459], [9.975, 5.278, 22.08], [7.54, 1.147, 18.777], [7.688, 9.831, 13.896], [5.534, 3.479, 13.89], [2.393, 1.727, 14.998], [7.622, 4.394, 19.339], [5.173, 4.846, 14.774], [5.472, 7.908, 17.566], [2.843, 0.194, 15.677], [7.401, 8.512, 17.174], [4.435, 2.993, 12.412], [3.927, 2.575, 14.912], [8.915, 1.288, 15.956], [2.266, 1.743, 13.126], [0.409, 1.452, 14.834], [10.158, 2.847, 16.055], [0.452, 10.082, 12.998]]}, "structure_after_r2SCAN": {"cell_angstrom": [10.5, 10.5, 29.0], "elements": "O O O O Si O Si O O O O O Si O O Si Si Si O Si Si O O O Si O Si O O Si O O O Si O O O O O Si Si O O Si O O O O O Si Si O O O O O O Si Si O Si O O O Si Si O O Si O O Si O O Hf Hf O O O O O O O O O Hf Hf O Hf O Hf Hf Hf Hf O O Hf O Hf O O O O O O O O Hf Hf O Hf Hf Hf O O O Hf O O O O O O Hf O Hf O O O O O O Hf Hf O O O Hf O O O O Hf Hf O O Mo Mo O O O O Mo O O O O O Mo O", "tags": "1011000011011110101110010000111011011111000100010111010000001110010100101121121211222112121112222122121112122222112222212112111112122121111222121111111111111111", "positions_angstrom": [[3.86, 8.078, 10.675], [8.443, 6.073, 7.933], [6.718, 4.073, 12.737], [5.512, 10.373, 12.273], [9.724, 2.888, 8.414], [2.887, 0.908, 8.119], [4.263, 3.494, 7.087], [10.034, 6.24, 5.923], [0.601, 9.275, 10.334], [1.369, 2.778, 16.217], [4.219, 4.968, 6.42], [9.737, 6.554, 10.278], [3.49, 1.811, 9.362], [4.967, 6.003, 10.719], [0.771, 6.565, 12.465], [7.697, 0.242, 5.944], [2.692, 2.818, 12.072], [8.454, 5.959, 6.3], [6.989, 1.641, 10.983], [2.134, 5.822, 12.03], [4.638, 7.18, 11.865], [3.634, 6.554, 8.282], [2.22, 6.694, 6.117], [9.231, 1.862, 9.54], [1.938, 1.7, 7.032], [7.77, 4.581, 5.71], [6.352, 8.117, 6.204], [4.83, 7.526, 6.06], [7.772, 4.838, 10.309], [5.941, 0.409, 10.815], [9.172, 0.334, 11.579], [3.028, 2.708, 6.331], [8.905, 8.808, 9.057], [8.936, 5.505, 9.36], [8.655, 2.882, 7.227], [8.947, 3.046, 11.885], [5.842, 7.842, 12.673], [3.428, 6.512, 12.775], [2.487, 2.227, 10.58], [8.599, 1.723, 11.003], [7.491, 9.409, 8.587], [9.236, 10.458, 5.501], [0.541, 7.594, 8.018], [10.228, 9.584, 11.689], [6.641, 9.567, 5.472], [3.904, 3.24, 8.679], [10.012, 4.357, 9.049], [6.674, 9.778, 9.924], [6.643, 8.289, 7.787], [3.686, 6.637, 9.855], [8.04, 4.407, 11.872], [4.881, 9.228, 14.638], [7.672, 0.173, 7.578], [9.297, 8.281, 12.08], [0.144, 10.117, 7.785], [0.609, 8.67, 5.617], [5.844, 3.1, 6.916], [0.024, 8.908, 8.866], [0.727, 7.261, 6.418], [7.322, 1.73, 5.392], [9.775, 6.752, 11.89], [1.984, 4.242, 12.356], [2.325, 5.944, 10.414], [1.306, 0.767, 5.86], [0.179, 10.134, 6.155], [5.976, 9.314, 13.448], [0.671, 2.4, 7.833], [8.8, 5.655, 12.568], [3.73, 6.478, 6.684], [7.495, 7.1, 5.658], [4.691, 0.973, 9.988], [7.357, 3.101, 6.298], [9.633, 3.762, 14.853], [0.319, 10.03, 18.185], [6.98, 6.616, 23.14], [0.7, 2.948, 19.503], [8.028, 3.22, 16.814], [8.127, 1.366, 23.568], [8.564, 8.994, 17.46], [8.454, 3.117, 21.755], [6.24, 2.089, 14.799], [9.621, 8.38, 20.005], [2.877, 4.862, 23.565], [0.48, 3.113, 21.562], [0.441, 8.365, 23.52], [1.897, 10.018, 19.441], [8.876, 10.054, 19.274], [8.129, 8.364, 23.568], [5.45, 3.223, 19.395], [5.728, 3.118, 21.555], [3.891, 9.049, 16.383], [6.81, 1.536, 16.8], [0.748, 6.287, 19.526], [6.98, 3.116, 23.141], [2.883, 8.37, 23.564], [5.687, 8.367, 23.509], [4.319, 8.368, 22.034], [-0.314, 6.41, 17.766], [9.571, 8.366, 22.046], [2.882, 1.366, 23.564], [5.349, 2.573, 17.54], [3.199, 3.116, 21.747], [7.266, 6.456, 18.077], [10.073, 8.677, 15.41], [2.227, 8.058, 16.347], [3.203, 6.617, 21.755], [-0.33, 3.357, 17.779], [4.319, 1.368, 22.034], [6.983, -0.385, 23.141], [0.438, 1.368, 23.522], [9.57, 1.367, 22.047], [1.732, 3.115, 23.144], [5.422, -0.367, 19.24], [4.418, 8.357, 19.993], [8.452, 6.619, 21.749], [5.682, 4.867, 23.512], [1.732, 6.616, 23.145], [5.729, 6.615, 21.553], [0.482, 6.619, 21.561], [4.657, 5.037, 19.792], [3.202, -0.381, 21.748], [1.773, 4.641, 19.419], [1.95, 1.487, 19.474], [1.737, -0.384, 23.146], [7.249, 7.534, 15.572], [5.607, 6.85, 19.41], [5.979, 9.901, 17.019], [9.686, 1.339, 19.947], [4.699, 1.376, 19.984], [0.435, 4.87, 23.513], [1.665, 7.972, 19.023], [8.125, 4.869, 23.564], [4.316, 4.866, 22.036], [0.425, 8.223, 17.109], [5.686, 1.369, 23.508], [3.55, 10.012, 18.238], [9.679, 4.858, 19.901], [8.586, 4.777, 18.172], [6.87, 8.662, 19.364], [8.455, -0.384, 21.755], [0.481, -0.385, 21.565], [5.73, -0.385, 21.555], [9.413, 10.117, 14.394], [9.566, 4.869, 22.04], [7.183, 0.776, 18.742], [7.474, 9.716, 13.92], [5.425, 3.386, 13.883], [2.208, 1.724, 14.99], [7.204, 4.03, 19.277], [5.18, 4.736, 14.837], [5.072, 7.62, 17.498], [2.722, 0.207, 15.684], [7.005, 8.146, 17.11], [4.279, 2.985, 12.425], [3.702, 2.624, 14.892], [8.666, 0.994, 15.942], [2.039, 1.76, 13.12], [0.195, 1.258, 14.858], [9.838, 2.586, 16.017], [0.449, 9.911, 13.06]]}, "run_times": ["melt and quench of 2 cells with the learned potential PET-MAD, 64 runs (160 atoms): 2,015 to 5,347 s each on 4 vCPUs (AMD EPYC, Intel Xeon).", "r²SCAN relaxation, 128 runs (160 atoms): 120 to 696 s each on 16 vCPUs (AMD EPYC, Intel Xeon).", "HSE06 single point, 4 runs (160 atoms): 704 to 788 s each on 16 vCPUs (AMD EPYC, Intel Xeon)."]}